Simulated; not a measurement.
{"formula": "Al2Np2O5", "space_group": "P4/mmm", "property": "magnetic ground state among collinear orders", "method": {"name": "r²SCAN+U (U = 1 eV on Np)", "program": "dft", "known_error": "Our tests don't give its error for the magnetic order of a compound of Np or Pu, and it can choose the wrong order, or give one to a crystal that really has none."}, "notes": ["The moments are spins alone, and a site's is that within a sphere whose radius is about 0.4 of its atom's shortest bond.", "A label such as Np1 counts that element's sites, in the structure's order.", "The values with spin–orbit coupling rest on a further run, with no atom moved and the spins started along c. All the others leave it out. A small change in an actinide's spin doesn't show that the coupling matters little.", "The moments on neptunium are the spins alone, without the orbital moment, which opposes the spin and is usually as large or larger. The real moments on neptunium, and their order, may be quite different, or they may vanish."], "caution": "Some of these results are doubtful; see the notes after them.", "values": {"magnetic_order": "antiferromagnetic", "kind_of_order_is_decided_in_this_method": true, "net_moment_μB_per_formula_unit": 0.0, "site_moments_μB": {"Np1": [3.62, -3.62], "Np2": [3.65, -3.65]}, "with_spin_orbit": {"sizes_of_spin_moments_μB": {"Np": 3.51}}, "without_it_on_the_same_k_points": {"sizes_of_spin_moments_μB": {"Np": 3.63}}, "list_of_orders": [{"order": "the ground state's order (spins opposed in all of the Np1–Np2 pairs at 3.69 Å, none of the Np1–Np1 pairs at 3.74 Å, all at 3.76 Å, half of the Np1–Np2 pairs at 5.26 Å and all of the Np1–Np1 pairs at 5.31 Å)", "energy_meV_per_magnetic_atom": -20}, {"order": "spins opposed in half of the Np1–Np2 pairs at 3.69 Å, none of the Np1–Np1 pairs at 3.74 Å, all at 3.76 Å, half of the Np1–Np2 pairs at 5.26 Å and all of the Np1–Np1 pairs at 5.31 Å", "energy_meV_per_magnetic_atom": -16.2}, {"order": "spins opposed in none of the Np1–Np2 pairs at 3.69 Å, none of the Np1–Np1 pairs at 3.74 Å, all at 3.76 Å, half of the Np1–Np2 pairs at 5.26 Å and all of the Np1–Np1 pairs at 5.31 Å", "energy_meV_per_magnetic_atom": -12.1}, {"order": "parallel spins", "energy_meV_per_magnetic_atom": 0}]}, "structure": {"cell": {"a": 3.751, "c": 7.38}, "sites": [["Al", "2g", 0, 0, 0.2562], ["Np", "1c", 0.5, 0.5, 0], ["Np", "1d", 0.5, 0.5, 0.5], ["O", "1a", 0, 0, 0], ["O", "4i", 0, 0.5, 0.2526]], "relaxed_in": "r²SCAN+U (U = 1 eV on Np)", "starting_structure": "a calculated one from the Open Quantum Materials Database"}, "ground_state": {"method": "r²SCAN+U", "program": "dft", "energy_above_hull_meV_per_atom": 98}, "notes_on_the_results": {"notes": ["By their coarse meshes of k-points, the list's energies can be several meV off.", "The lowest calculated mixture of competing phases rests on the fitted energy of Np, with which that metal's compounds can be off by 1 eV for each of its atoms. Alloys and other metal-rich compounds of Np are left out in r²SCAN+U, and one of them might lower the mixture.", "Spins are opposed in all of the Np1–Np2 pairs at 3.69 Å and in half of the Np1–Np1 pairs at 3.75 Å. The spins form alternating (102) layers, 2.6 Å apart. The pairs that O bridges at over 140° are Np–O–Np at 5.26 Å (179°), half opposed; and Np–O–Np at 5.30 Å (180°), all opposed.", "This is the lowest state found from 12 collinear starts. The list's distances and energies, per Np, are from rougher runs with fewer k-points, on the structure relaxed from parallel spins. With the two compared states relaxed and with the full k-points, this state lies 20 meV per Np below parallel spins. The list leaves out further states, from −5.9 up.", "An order of the f orbitals strains the crystal by up to 0.3% and shifts atoms by up to 0.02 Å, which is averaged out in the structure that is given. Before that averaging, Np1 has 12 O (4 at 2.62, 4 at 2.65 and 4 at 2.67 Å).", "The electrons with a U may settle in several states, and this is the lowest that a search found in this cell. The orbitals with a U have less symmetry than the starting structure, and the atoms were free to follow."]}}